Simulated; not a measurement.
{"material": "amorphous SiO₂/largely crystalline HfO₂ with an oxide layer of 50% Be and 50% Ra", "family": "dipole layers between amorphous silica and largely crystalline hafnia", "design": {"dopant": "Ra", "codopant": "Be", "share": 50}, "added_cations_1e14_per_cm2": {"Be": 3.63, "Ra": 3.63}, "method": "Learned potentials made this structure. NEP89 quenched the two films, and PET-MAD relaxed them, and then, with every mass set to 25 u, melted the middle of the stack at 5000 K, held it at 3200 K for 4.5 ps, cooled it to 1400 K in 9 ps and then to 100 K, and relaxed it. r²SCAN at 500 eV (PAW, Γ point, dipole correction) then relaxed it for up to 12 steps, towards 0.12 eV/Å. Atoms tagged 0 stayed where the potentials put them, and those tagged 2 moved as one body. The undoped stacks' and crystalline oxides' values were calculated beforehand in the DFT code, with the same PAW files. A threshold shift is the vacuum step of a blank, which is the same stack with a layer of HfO₂, less this stack's.", "check_against_measurements": "This method missed its check: for six elements, differences between mean shifts were 0.32 V off, where 0.25 was allowed and predicting no change gives 0.44. That supports a large change's direction, and not its size. The other quantities are unchecked. No measured shift was compared for Be. No measured shift was compared for Ra.", "limits": "There is no silicon channel, gate metal or fixed charge, and the layer was put at the interface by hand. The potentials have no explicit long-range electrostatics. PET-MAD's energies favour large dipoles more than r²SCAN's do, so it probably exaggerates differences between layers. The slab's free faces can set its gap. The melt's height is fixed by an assumed volume for each oxide, which the added thickness mostly repeats.", "note": "This is one small glass. Its step scatters from glass to glass by 0.6 to 1.2 V, depending on the layer, so only the mean of many is a prediction. A state's shares are as the DFT code divides it among the atoms, and another division would give other shares.", "zero_of_the_shifts": "The blank only adds HfO₂ to HfO₂, which should shift nothing, yet its vacuum step lies 0.26 ± 0.05 V from that of the stack with no layer, for an unknown cause. So the zero of these shifts is unsure by about that much, and those from the blank were mostly more negative than the measured ones.", "threshold_shift_of_all_cells_V": {"mean": -0.628, "standard_error": 0.077, "cells": 128, "mean_from_the_stack_with_no_layer": -0.363}, "r2SCAN": {"vacuum_step_hafnia_less_silica_eV": 0.053, "slab_gap_eV": 3.867, "highest_filled_state_shares": {"Si": 0.0, "O": 0.94, "Hf": 0.05, "Ra": 0.0, "Be": 0.0}, "lowest_empty_state_shares": {"Si": 0.15, "O": 0.62, "Hf": 0.13, "Ra": 0.07, "Be": 0.03}, "threshold_shift_V": -1.593, "largest_force_left_eV_per_angstrom": 0.085, "dopants": {"Be": {"effective_coordination_number": 2.8, "oxygen_bond_angstrom": 1.557, "share_of_its_oxygens_on_Si": 0.8, "share_of_its_oxygens_on_Hf": 0.2}, "Ra": {"effective_coordination_number": 5.62, "oxygen_bond_angstrom": 2.796, "share_of_its_oxygens_on_Si": 0.19, "share_of_its_oxygens_on_Hf": 0.9}}, "Si_O_Si_bridges": 42, "oxygens_on_one_Si": 12, "O_O_bonds": 0}, "structure_from_the_learned_potentials": {"cell_angstrom": [10.5, 10.5, 29.0], "elements": "Si O Si O O O O Si Si Si O Si Si O O O O O Si O O O Si Si O O Si O O Si Si O Si O O O O O Si O O Si O O O O O Si Si O O O O Si Si O O O O O O Si Si O O O O Si O Si O O O Hf Hf O Hf Hf O Hf Hf O O O O O O O O O Hf Hf Hf O O O O O O O Hf Hf Hf Hf O O O O Hf O O O Hf O O Hf O O O O O Hf O O O O O Hf O O O O Hf O Hf Hf Hf Hf O O O O O Hf O Ra Be Be Ra Ra O O O O Be Be Ra O O O", "tags": "1111100100001101100111010101011000010011100001010010110000011100101110112221112112112111112221111212111212121111121222121121221211121111121112211111111111111111", "positions_angstrom": [[7.601, 6.754, 9.856], [0.664, 9.799, 12.199], [0.677, 3.982, 10.451], [2.731, 9.876, 13.856], [7.326, 0.192, 9.911], [4.228, 0.771, 6.005], [3.615, 0.023, 8.359], [0.025, 6.837, 10.075], [8.544, 1.323, 6.121], [1.654, 8.799, 6.625], [7.317, 7.693, 6.102], [6.32, 3.353, 6.157], [9.419, 2.548, 13.085], [6.977, 2.997, 9.958], [10.498, 6.438, 8.546], [7.626, 5.37, 10.765], [9.604, 3.547, 10.154], [3.289, 8.769, 6.456], [4.272, 9.977, 6.974], [6.647, 7.934, 10.471], [0.331, 5.517, 11.048], [9.056, 7.329, 13.599], [1.027, 1.058, 5.836], [5.566, 3.084, 9.154], [3.034, 5.487, 8.022], [4.525, 2.067, 9.896], [7.544, 6.204, 6.744], [9.038, 7.421, 10.264], [8.376, 9.32, 7.985], [3.648, 0.743, 13.628], [8.114, 3.781, 10.727], [3.107, 3.1, 7.131], [0.102, 6.146, 6.966], [7.594, 2.522, 5.572], [7.888, 10.376, 5.705], [1.72, 0.81, 10.142], [9.104, 5.886, 6.437], [1.35, 9.315, 8.167], [1.368, 9.058, 13.493], [9.845, 0.044, 9.87], [1.235, 7.811, 10.444], [2.081, 4.222, 7.666], [1.308, 1.248, 7.442], [0.946, 4.78, 6.659], [2.177, 1.953, 5.058], [1.719, 3.227, 11.398], [8.712, 1.345, 7.765], [6.79, 9.537, 10.923], [7.343, 9.203, 6.705], [6.665, 4.953, 6.164], [10.248, 1.665, 11.96], [1.139, 9.95, 5.578], [5.212, 9.902, 10.771], [3.912, 5.852, 9.341], [8.544, 0.18, 8.889], [5.803, 9.532, 7.097], [6.145, 2.661, 7.635], [0.892, 7.412, 6.316], [7.179, 6.339, 8.323], [8.125, 3.186, 12.244], [1.32, 3.784, 8.997], [0.31, 0.429, 11.098], [2.012, 0.276, 8.553], [4.918, 3.121, 5.32], [2.982, 5.847, 10.751], [10.025, 1.533, 5.476], [3.639, 8.251, 11.59], [2.441, 7.26, 11.414], [4.997, 4.604, 9.368], [3.613, 2.255, 5.831], [4.472, 7.343, 9.252], [7.581, 9.562, 12.291], [2.093, 9.672, 22.093], [9.099, 8.0, 23.224], [0.36, 5.564, 21.615], [0.069, 6.029, 19.669], [9.025, 2.577, 20.92], [9.012, 7.918, 15.798], [9.108, 4.574, 22.121], [3.814, 4.029, 18.647], [6.95, 6.102, 17.642], [7.349, 6.755, 23.351], [7.753, 4.292, 16.978], [7.289, 1.154, 20.81], [5.597, 1.608, 22.798], [3.704, 8.704, 19.79], [7.723, 9.048, 19.652], [0.521, 8.712, 19.2], [6.75, 2.754, 14.694], [2.872, 1.922, 14.435], [3.84, 0.273, 22.63], [7.341, 0.272, 22.642], [5.596, 8.009, 23.217], [5.69, 10.318, 18.727], [3.884, 3.536, 20.798], [9.044, 1.751, 18.977], [2.503, 4.54, 17.116], [3.851, 9.195, 23.934], [8.947, 6.926, 17.664], [9.099, 1.604, 22.814], [1.992, 9.712, 19.964], [3.154, 3.727, 15.358], [4.09, 1.027, 18.486], [3.859, 5.567, 21.614], [5.375, 4.807, 17.662], [2.098, 1.608, 22.796], [7.383, 6.326, 19.654], [2.088, 7.101, 21.417], [6.155, 3.156, 16.543], [3.61, 0.829, 20.65], [7.002, 1.149, 16.7], [7.283, 6.907, 15.785], [2.047, 2.628, 21.018], [5.61, 4.581, 22.111], [0.505, 8.97, 14.852], [0.338, 0.27, 22.641], [5.59, 7.1, 21.411], [3.849, 6.753, 23.354], [5.521, 7.55, 17.977], [0.345, 9.19, 23.942], [9.016, 1.48, 14.212], [7.782, 0.263, 18.486], [7.338, 9.193, 23.942], [3.611, 5.759, 19.593], [2.108, 4.578, 22.112], [0.35, 6.749, 23.36], [7.426, 3.718, 20.535], [7.364, 5.565, 21.613], [0.299, 3.494, 20.551], [3.586, 1.18, 12.008], [2.069, 5.028, 14.334], [5.598, 9.673, 22.082], [7.101, 0.776, 14.708], [8.974, 9.635, 17.265], [0.35, 5.805, 13.851], [9.317, 7.691, 19.459], [5.764, 2.734, 21.065], [2.095, 8.004, 23.222], [5.399, 2.55, 19.05], [2.476, 2.464, 18.976], [0.697, 0.803, 20.723], [9.102, 7.097, 21.416], [9.093, 9.668, 22.096], [5.701, 8.414, 19.701], [4.174, 2.332, 16.864], [10.265, 4.385, 17.763], [8.3, 8.711, 13.364], [4.588, 8.371, 10.407], [0.497, 0.601, 16.409], [2.857, 7.312, 17.524], [1.622, 7.44, 12.936], [5.188, 0.476, 14.045], [8.038, 9.417, 14.732], [10.064, 3.93, 13.667], [2.671, 2.097, 11.092], [4.586, 0.818, 10.815], [6.89, 5.349, 13.719], [4.925, 4.405, 15.175], [2.489, 10.351, 18.06], [10.415, 6.307, 15.642]]}, "structure_after_r2SCAN": {"cell_angstrom": [10.5, 10.5, 29.0], "elements": "Si O Si O O O O Si Si Si O Si Si O O O O O Si O O O Si Si O O Si O O Si Si O Si O O O O O Si O O Si O O O O O Si Si O O O O Si Si O O O O O O Si Si O O O O Si O Si O O O Hf Hf O Hf Hf O Hf Hf O O O O O O O O O Hf Hf Hf O O O O O O O Hf Hf Hf Hf O O O O Hf O O O Hf O O Hf O O O O O Hf O O O O O Hf O O O O Hf O Hf Hf Hf Hf O O O O O Hf O Ra Be Be Ra Ra O O O O Be Be Ra O O O", "tags": "1111100100001101100111010101011000010011100001010010110000011100101110112221112112112111112221111212111212121111121222121121221211121111121112211111111111111111", "positions_angstrom": [[7.654, 6.734, 9.851], [0.6, 9.705, 12.135], [0.694, 3.951, 10.449], [2.676, 9.712, 13.745], [7.273, 0.194, 9.841], [4.228, 0.771, 6.005], [3.615, 0.023, 8.359], [0.072, 6.832, 10.078], [8.544, 1.323, 6.121], [1.654, 8.799, 6.625], [7.317, 7.693, 6.102], [6.32, 3.353, 6.157], [9.346, 2.477, 13.068], [7.06, 3.002, 9.854], [10.498, 6.438, 8.546], [7.686, 5.345, 10.739], [9.641, 3.513, 10.124], [3.289, 8.769, 6.456], [4.272, 9.977, 6.974], [6.661, 7.903, 10.412], [0.344, 5.49, 11.026], [9.072, 7.234, 13.418], [1.027, 1.058, 5.836], [5.606, 3.055, 9.158], [3.034, 5.487, 8.022], [4.638, 1.995, 9.879], [7.544, 6.204, 6.744], [9.082, 7.426, 10.254], [8.376, 9.32, 7.985], [3.566, 0.58, 13.554], [8.155, 3.753, 10.695], [3.107, 3.1, 7.131], [0.102, 6.146, 6.966], [7.594, 2.522, 5.572], [7.888, 10.376, 5.705], [1.676, 0.78, 10.133], [9.104, 5.886, 6.437], [1.35, 9.315, 8.167], [1.27, 8.974, 13.457], [9.82, 0.005, 9.855], [1.345, 7.746, 10.406], [2.081, 4.222, 7.666], [1.308, 1.248, 7.442], [0.946, 4.78, 6.659], [2.177, 1.953, 5.058], [1.708, 3.18, 11.403], [8.712, 1.345, 7.765], [6.791, 9.512, 10.855], [7.343, 9.203, 6.705], [6.665, 4.953, 6.164], [10.234, 1.62, 11.948], [1.139, 9.95, 5.578], [5.198, 9.822, 10.743], [3.918, 5.805, 9.351], [8.544, 0.18, 8.889], [5.803, 9.532, 7.097], [6.145, 2.661, 7.635], [0.892, 7.412, 6.316], [7.179, 6.339, 8.323], [8.086, 3.091, 12.169], [1.35, 3.755, 8.996], [0.26, 0.376, 11.098], [2.012, 0.276, 8.553], [4.918, 3.121, 5.32], [3.002, 5.747, 10.758], [10.025, 1.533, 5.476], [3.77, 8.045, 11.681], [2.49, 7.167, 11.45], [5.003, 4.563, 9.37], [3.613, 2.255, 5.831], [4.46, 7.298, 9.263], [7.655, 9.548, 12.168], [1.952, 9.49, 21.833], [8.958, 7.819, 22.964], [0.219, 5.382, 21.355], [-0.054, 5.885, 19.428], [8.898, 2.406, 20.672], [8.936, 7.806, 15.67], [8.967, 4.393, 21.861], [3.676, 3.878, 18.39], [6.806, 5.962, 17.38], [7.208, 6.574, 23.091], [7.6, 4.191, 16.601], [7.164, 0.958, 20.531], [5.456, 1.427, 22.538], [3.571, 8.506, 19.584], [7.561, 8.864, 19.478], [0.372, 8.566, 18.956], [6.606, 2.55, 14.45], [2.719, 1.758, 14.27], [3.699, 0.092, 22.37], [7.2, 0.091, 22.382], [5.455, 7.828, 22.957], [5.527, 10.138, 18.502], [3.742, 3.356, 20.544], [8.916, 1.598, 18.714], [2.376, 4.39, 16.856], [3.71, 9.014, 23.674], [8.804, 6.73, 17.45], [8.958, 1.423, 22.554], [1.879, 9.509, 19.717], [3.021, 3.603, 15.119], [3.943, 0.866, 18.221], [3.719, 5.386, 21.354], [5.242, 4.644, 17.419], [1.957, 1.427, 22.536], [7.229, 6.128, 19.4], [1.947, 6.92, 21.157], [6.024, 3.007, 16.307], [3.467, 0.656, 20.389], [6.86, 1.01, 16.538], [7.184, 6.84, 15.558], [1.907, 2.448, 20.759], [5.469, 4.4, 21.85], [0.392, 8.913, 14.782], [0.198, 0.089, 22.381], [5.449, 6.919, 21.151], [3.708, 6.572, 23.094], [5.376, 7.382, 17.72], [0.204, 9.009, 23.682], [8.96, 1.404, 14.182], [7.592, 0.1, 18.353], [7.198, 9.012, 23.682], [3.493, 5.588, 19.344], [1.968, 4.397, 21.852], [0.209, 6.568, 23.1], [7.283, 3.525, 20.293], [7.223, 5.384, 21.353], [0.163, 3.33, 20.3], [3.542, 1.052, 11.934], [2.018, 4.934, 14.045], [5.457, 9.492, 21.822], [7.016, 0.617, 14.59], [8.784, 9.437, 17.146], [0.268, 5.749, 13.735], [9.184, 7.525, 19.216], [5.614, 2.558, 20.815], [1.954, 7.822, 22.962], [5.266, 2.387, 18.804], [2.327, 2.296, 18.712], [0.557, 0.629, 20.467], [8.961, 6.916, 21.156], [8.952, 9.486, 21.836], [5.544, 8.219, 19.449], [4.041, 2.186, 16.626], [10.125, 4.214, 17.551], [8.33, 8.623, 13.232], [4.643, 8.264, 10.454], [0.277, 0.552, 16.487], [2.692, 7.148, 17.241], [1.587, 7.378, 12.891], [5.088, 0.264, 13.963], [8.005, 9.3, 14.58], [9.972, 3.873, 13.604], [2.551, 1.975, 11.17], [4.581, 0.753, 10.775], [6.746, 5.233, 13.594], [4.796, 4.227, 14.938], [2.389, 10.151, 17.824], [10.451, 6.257, 15.534]]}, "run_times": ["melt and quench of 2 cells with the learned potential PET-MAD, 64 runs (160 atoms): 2,158 to 6,108 s each on 4 vCPUs (AMD EPYC, Intel Xeon).", "r²SCAN relaxation, 128 runs (160 atoms): 242 to 1,417 s each on 16 vCPUs (AMD EPYC, Intel Xeon).", "HSE06 single point, 4 runs (160 atoms): 644 to 973 s each on 16 vCPUs (AMD EPYC, Intel Xeon)."]}